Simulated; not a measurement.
{"formula": "K3YPu2Te6", "space_group": "C2/m", "property": "band gap", "method": {"name": "HSE06, without phonons or spin–orbit coupling", "program": "dft", "known_error": "We have no test on such magnets, and in our tests on four magnetic dioxides of actinides HSE06 missed the measured gap by 0.3 eV on average."}, "notes": ["Whether the gap is direct is judged in the zone of the magnetic cell, which is 4 times as large as the crystal's primitive cell and folds its bands.", "Spin–orbit coupling, which is left out, splits the 5f bands of plutonium, and may change this gap markedly.", "HSE06 with spin–orbit coupling isn't set up here for magnets.", "The remaining notes are on the crystal's structure and ground state.", "A partly filled 5f shell has several states in r²SCAN, and a calculation can end in one that is up to 0.1 eV per atom above the lowest, with another gap and another ranking of the magnetic orders.", "Spin–orbit coupling, which is left out, splits the 5f bands of plutonium, and may change the band gap markedly.", "r²SCAN+rVV10 can choose the wrong magnetic order, or give one to a crystal that really has none."], "caution": "The crystal's structure or ground state is in some doubt; see the notes after the results.", "structure": {"cell": {"a": 7.874, "b": 13.635, "c": 8.472, "beta": 108.01}, "sites": [["K", "2a", 0, 0, 0], ["K", "4g", 0, 0.3317, 0], ["Y", "2d", 0, 0.5, 0.5], ["Pu", "4h", 0, 0.1664, 0.5], ["Te", "4i", 0.2432, 0, 0.7139], ["Te", "8j", 0.2353, 0.3358, 0.7134]], "relaxed_in": "r²SCAN+rVV10", "starting_structure": "a calculated one from the Alexandria database"}, "values": {"band_gap_eV": 2.06, "gap_type": "indirect", "least_direct_gap_eV": 2.17, "band_gap_with_spin_orbit_eV": null}, "ground_state": {"method": "r²SCAN+rVV10", "program": "dft", "energy_above_hull_meV_per_atom": 0, "band_gap_eV": 0.89, "magnetic_order": "antiferromagnetic"}, "notes_on_the_results": {"notes": ["The remaining notes are on the crystal's structure and ground state.", "The ground state's moments on plutonium are the spins alone, without the orbital moments that spin–orbit coupling brings. The real moments on plutonium, and their order, may be quite different, or they may vanish."]}, "run_times": {"this_property": ["HSE06 single point with band energies (48 atoms, 9 k-points, bands at 3 k-points, spin-polarised): 6.3 h on 32 vCPUs (Intel Xeon).", "PBEsol+U single point (48 atoms, 4 k-points, spin-polarised): 17 min on 16 vCPUs (Intel Xeon).", "PBEsol+U search for the lowest filling of the orbitals, with its SCF unconverged (48 atoms, 4 k-points, spin-polarised, light settings): 20 min on 4 vCPUs (Intel Xeon).", "HSE06 single point with band energies, unfinished (48 atoms, 9 k-points, bands at 3 k-points, spin-polarised): 10 h on 32 vCPUs (Intel Xeon).", "Together these used 526 vCPU-hours."]}}